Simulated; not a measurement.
{"formula": "Zr10Al6O", "space_group": "P-31m", "property": "surface energy and work function", "of": {"face": "(1 0 -1 1)", "termination": "half a plane of Zr2O, with Al at 0.64 Å beneath it as cut"}, "method": {"name": "r²SCAN on a slab", "program": "dft", "known_error": "In our r²SCAN tests on four faces of Fe and Ni, work functions were 0.25 to 1.0 eV too low, and Fe's mean surface energy matched measurement; other magnets' are untested."}, "notes": ["The slab was started in the crystal's magnetic order, and no other was tried at the face.", "The surface stress is rough: in our test on one face of a metal, it went from 0.8 to 1.9 N/m with the mesh and the thickness.", "The cut leaves half of one plane on each side, and a face that ends in a whole plane can have very different values.", "The cut breaks 24.0 Zr–Zr (2.79 to 3.54 Å), 22.7 Zr–Al (2.87 to 3.11 Å), 4.0 Al–Al (3.21 to 3.29 Å) and 2.7 Zr–O (2.36 Å) bonds per nm², for the two new faces together.", "The slab is bare and stoichiometric. A learned potential (PET-OMat) chose its cut and starting positions, from which r²SCAN relaxed it, with its middle held. A reconstruction may have been missed, and no other thickness was tried."], "caution": "The crystal's structure or ground state is in some doubt; see the notes after the results.", "values": {"surface_energy_J_per_m2": 1.79, "work_function_eV": 3.38, "tensile_surface_stress_averaged_over_directions_N_per_m": 1.1, "outer_atoms_move_out_from_slab_middle_A": {"Zr": -0.37, "O": -0.37}}, "structure": {"cell": {"a": 8.261, "c": 5.577}, "sites": [["Zr", "2c", "1/3", "2/3", 0], ["Zr", "2d", "1/3", "2/3", 0.5], ["Zr", "6k", 0.2329, 0, 0.2461], ["Al", "6k", 0.3987, 0, 0.746], ["O", "1a", 0, 0, 0]], "relaxed_in": "r²SCAN", "starting_structure": "a calculated one from the Materials Project", "slab": {"atoms": 102, "thickness_A": 13.2, "surface_cell": {"a": 8.26, "b": 18.14, "gamma": 90.0}}}, "ground_state": {"method": "r²SCAN", "program": "dft", "energy_above_hull_meV_per_atom": 42, "magnetic_order": "antiferromagnetic"}, "notes_on_the_results": {"notes": ["The remaining notes are on the crystal's structure and ground state.", "Another structure of this formula, one from the Materials Project in space group P-3m1, lies 12 meV per atom below the crystal.", "DFT often gives a metal weak moments that the real one lacks, so this one's may not be real."]}, "run_times": {"this_property": ["The learned potential PET-OMat, first guess at the structure, which DFT may not use (34 atoms): 10 s on 4 vCPUs (AMD EPYC).", "The learned potential PET-OMat, screening and relaxations of candidate slabs, 5 runs: from 11 s (at most 96 atoms) to 3.5 min (at most 165 atoms, 5 faces) on 16 vCPUs, summing to 8.6 min.", "r²SCAN relaxation in a fixed cell, 5 runs (spin-polarised, cell with vacuum): from 67 s (34 atoms, 25 k-points, 5 steps) to 30 min (102 atoms, 10 k-points, 7 steps) on 16 vCPUs (Intel Xeon), summing to 82 min.", "r²SCAN single point, 7 runs (spin-polarised): from 1.9 min (34 atoms, 49 k-points, cell with vacuum) to 31 min (102 atoms, 21 k-points, cell with vacuum) on 16 vCPUs, summing to 79 min.", "r²SCAN single point (34 atoms, 350 k-points, spin-polarised): 12 s on one H100 GPU.", "r²SCAN single point (34 atoms, 294 k-points, spin-polarised): 5.4 min on 4 vCPUs (Intel Xeon 6975P-C).", "Together these used 46 vCPU-hours and 12 s of an H100.", "These runs were for 5 cuts of its faces together."]}}